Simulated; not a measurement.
{"step": "SiClN(C(CH3)(NCH3))(CH3)* → Me-amd* + SiCl*", "abbreviations": {"Me-amd": "N,N'-dimethylacetamidinate, C4H9N2"}, "face": "CoSi₂(110)", "about": "Part of a network of reactions for the thermal atomic layer deposition of CoSi2 on itself. The slab was cut from the crystal at rev-vdW-DF2's lattice (a = 5.349 Å), and is 7.6 Å thick, with its lowest 60% of atoms held and Co and Si outermost. In rev-vdW-DF2 its surface energy is 16% above that of the lowest face that was tried, (111), at chemical potentials midway between those of the film's equilibria with its two neighbouring solids. In rev-vdW-DF2's tests of this slab with Cl, CO and an adatom, a finer k-mesh than the energies' moved an energy of adsorption by up to 0.03 eV (1.8%), a wider cell (where the site was the same) by 0.02 eV (1.3%), and more held layers by 0.03 eV (1.8%), where the percentages are of those energies' mean size.", "method": "Plane-wave PAW DFT in our DFT code. rev-vdW-DF2 made the structures and vibrations, from starts that learned potentials proposed, and r²SCAN+rVV10, optB88-vdW and RPBE are single points on those structures. optB88-vdW is close kin to rev-vdW-DF2, so their agreement shows little, and RPBE has no dispersion, so it binds large fragments too weakly. A star marks what is adsorbed. Each fragment is alone in its cell on a clean face, where a film that grows is crowded and rough. Energies are electronic, with no zero-point energy unless they say so. The slab is Co30Si60, with its lowest 54 atoms held, in a cell of 1.21 nm² by 25 Å, with a dipole correction. Its k-mesh is 2×2 shifted for structures and 3×3 shifted for energies, which are extrapolated from a Gaussian smearing of 0.2 eV. Each energy had a search for lower electronic states. rev-vdW-DF2's also tested for a magnet, and the other methods have spin only where it found one. Wavenumbers are with the slab held still, so by the reduced mass the stretch of a bond to one of its atoms is too low, by up to about half where that atom is much the lighter. Reactants and products are each at their lowest found, and apart, from runs that aren't among those timed here. Atoms count as bonded within 1.22 times the sum of their covalent radii plus 0.1 Å, and hollows of different stacking aren't told apart.", "search": "The learned potential PET-MAD began 18 scans and 40 guesses with the bonds half made, and refined the lowest, which it also tried at 24 other places. Another learned potential climbed from 32 copies of the lowest tops. DFT tried 2 of the lowest paths, and a lower one may exist. Moves between sites and conformers are taken to be faster than the step. One calculator jumped between all these structures, which is the likely cause of any warning on its trajectory's energy.", "known_errors": ["Against 15 barriers of small molecules on Ru, Rh, Ir and NiAl, derived from measurements (three are those of functionals that match molecular beams, one of them RPBE), the mean absolute error was 0.41 eV (46% of the mean size) in rev-vdW-DF2, 0.50 (55%) in r²SCAN+rVV10, 0.35 (39%) in optB88-vdW and 0.16 (18%) in RPBE. On average rev-vdW-DF2 put the 7 from the gas 0.56 eV (77%) too low, the 5 splittings on the surface 0.29 eV (31%) too low and the 3 recombinations 0.28 eV (22%) too high. In rev-vdW-DF2, 29 differences between them of over 0.2 eV (0.87 on average) were 58% off, and 86% had the right sign. So rev-vdW-DF2 missed our pass mark (0.2 eV and 25%, with differences under 50% off and 85% right in sign). RPBE met it. Trends between faces are barely tested. No measured case had a halogen, a precursor or a large ligand, or was on Mo or a silicide.", "A random 162 steps were searched again on PET-MAD alone, about three times as hard and from another seed. In rev-vdW-DF2 its top was over 0.1 eV lower (about 14% of a typical barrier) in 24, and that much higher in 11. Only 10 of the lower ones were converged saddles that lead to the products, and those were at most 0.5 eV lower.", "As a test of the program alone, VASP made r²SCAN+rVV10 single points on the same structures for 1099 steps of smaller fragments without spin. Its barriers differed from our DFT code's by a mean 0.004 eV (0.6% of their mean size), and by at most 0.03."], "outcome": "The top is a saddle that was converged on DFT's forces, with a negative curvature along its mode. DFT relaxations from its two sides gave the structures before and after it. Those could stop at 0.05 eV/Å, so either may be a shelf and no true minimum.", "top_above_the_reactants_eV": {"rev-vdW-DF2": 0.36, "r²SCAN+rVV10": 0.31, "optB88-vdW": 0.48, "RPBE": 0.24, "range": "0.24 eV, 69% of their mean size (0.17 eV without RPBE)"}, "reaction_energy_eV": {"rev-vdW-DF2": -0.54, "r²SCAN+rVV10": -0.72, "optB88-vdW": -0.37, "RPBE": -0.93, "range": "0.56 eV, 88% of their mean size (0.35 eV without RPBE)", "signs": "agree"}, "rates": {"about": "By transition-state theory, at kT/h over the highest in free energy of the top and the two sides, with no tunnelling, diffusion or count of equivalent paths. Where two fragments meet, a constant is per site, and is to be multiplied by both coverages. The adsorbate's atoms vibrate harmonically on a rigid slab, with imaginary modes and those under 50 cm⁻¹ raised to that, which understates the entropy of what is loosely bound.", "°C": [200, 300, 400], "forward": {"rev-vdW-DF2_zero_point_change_to_the_top_eV": 0.01, "rev-vdW-DF2_prefactor_over_the_top_at_300_°C_per_s": "1.0e+13", "log10_rate_constant_per_s": {"rev-vdW-DF2": [9.1, 9.8, 10.3], "r²SCAN+rVV10": [9.5, 10.2, 10.6], "optB88-vdW": [7.8, 8.7, 9.4], "RPBE": [10.3, 10.8, 11.2], "range": [2.5, 2.1, 1.8], "range_without_RPBE": [1.7, 1.5, 1.2]}}, "backward": {"rev-vdW-DF2_zero_point_change_to_the_top_eV": 0.0, "rev-vdW-DF2_prefactor_over_the_top_at_300_°C_per_s": "8.3e+11", "log10_rate_constant_per_s": {"rev-vdW-DF2": [2.4, 4.0, 5.2], "r²SCAN+rVV10": [1.0, 2.9, 4.2], "optB88-vdW": [2.9, 4.5, 5.6], "RPBE": [-0.5, 1.6, 3.2], "range": [3.4, 2.9, 2.4], "range_without_RPBE": [1.9, 1.6, 1.4]}}}, "in_rev-vdW-DF2": {"apart": {"SiClN(C(CH3)(NCH3))(CH3)*": "N to 1 Si; C to 1 Si; Si to 1 Co and 1 Si", "Me-amd*": "N to 1 Co; N to 1 Si", "SiCl*": "Si to 2 Co and 4 Si"}, "along_the_path": {"before": {"eV_against_the_top_on_the_structures_mesh": -0.03, "parting_N11–Si16_Å": 1.94, "bonded": "N to 1 Si; N to 1 Co; Si to 1 Co and 2 Si"}, "top": {"eV_against_the_top_on_the_structures_mesh": 0.0, "parting_N11–Si16_Å": 2.18, "bonded": "N to 1 Si; N to 1 Co; Si to 1 Co and 2 Si"}, "after": {"eV_against_the_top_on_the_structures_mesh": -0.79, "parting_N11–Si16_Å": 3.35, "bonded": "N to 1 Si; N to 1 Co; Si to 2 Co and 4 Si"}}, "at_the_top": {"bonds_to_the_slab_Å": {"N5–Si(s)": [1.88], "N11–Co(s)": [2.04], "Si16–Co(s)": [2.34], "Si16–Si(s)": [2.38, 2.5]}, "own_bonds_Å": {"C1–N5": 1.47, "N5–C6": 1.33, "C6–C7": 1.5, "C6–N11": 1.37, "N11–C12": 1.48, "N11–Si16": 2.18, "Si16–Cl17": 2.12}, "bader_charge_e": -0.54, "bader_charges_e": {"C1": 0.3, "N5": -1.38, "C6": 0.98, "C7": 0.02, "N11": -1.17, "C12": 0.29, "Si16": 0.88, "Cl17": -0.73}, "work_function_eV": {"clean": 5.09, "with_it": 3.92}, "d_band_centre_of_the_bonded_atoms_when_clean_eV": -1.17, "largest_move_of_a_slab_atom_Å": 0.25, "wavenumbers_cm-1": "131i 57 64 86 106 119 133 159 197 207 216 247 251 265 300 343 371 438 489 528 582 617 811 943 999 1012 1081 1086 1107 1115 1137 1317 1353 1378 1402 1408 1418 1428 1437 1444 1464 1498 2927 2933 2947 2999 3002 3016 3023 3031 3068", "structure_Å": "C1 0.00 0.00 2.48; H2 0.88 -0.41 3.01; H3 -0.86 0.06 3.17; H4 -0.26 -0.70 1.68; N5 0.29 1.31 1.89; C6 0.52 2.35 2.68; C7 0.45 2.20 4.17; H8 0.71 1.18 4.48; H9 -0.57 2.41 4.54; H10 1.14 2.89 4.66; N11 0.80 3.58 2.14; C12 0.35 4.72 2.98; H13 0.87 4.76 3.94; H14 0.55 5.65 2.44; H15 -0.74 4.65 3.14; Si16 2.80 4.08 1.43; Cl17 3.58 4.27 3.39; Si(s) 0.56 1.43 0.03; Co(s) 0.90 3.69 0.11; Si(s) 1.83 5.93 0.07; Si(s) 3.01 2.16 0.03"}}, "run_times": ["a search for a fragment's poses with the learned potential PET-MAD (107 atoms): 1,512 s on 16 vCPUs (Intel Xeon).", "a search for a step's saddles with the learned potential PET-MAD (107 atoms): 2,282 s on 16 vCPUs (AMD EPYC).", "rev-vdW-DF2 search for a saddle and its ends in our DFT code, with the learned potential PET-MAD choosing the steps, 2 runs (107 atoms): 187 to 656 s each on 16 vCPUs (AMD EPYC, Intel Xeon).", "rev-vdW-DF2 relaxation of a slab in our DFT code (90 atoms): 25 s on 16 vCPUs (AMD EPYC).", "rev-vdW-DF2 single point on a slab in our DFT code, with a search for lower electronic states, 3 runs (90 to 107 atoms): 59 to 470 s each on 16 vCPUs (AMD EPYC, Intel Xeon).", "r²SCAN+rVV10 single point on a slab in our DFT code, with a search for lower electronic states, 2 runs (90 to 107 atoms): 132 to 197 s each on 16 vCPUs (AMD EPYC).", "optB88-vdW single point on a slab in our DFT code, with a search for lower electronic states, 2 runs (90 to 107 atoms): 64 to 154 s each on 16 vCPUs (AMD EPYC, Intel Xeon).", "RPBE single point on a slab in our DFT code, with a search for lower electronic states, 2 runs (90 to 107 atoms): 38 to 113 s each on 16 vCPUs (AMD EPYC, Intel Xeon).", "searches for saddles and their ends with a learned potential, and not DFT (107 atoms): 13 s on one shared H100.", "rev-vdW-DF2 force constants of an adsorbate by finite differences in our DFT code, 3 runs (107 atoms): 611 to 1,088 s each on 16 vCPUs (Intel Xeon)."]}